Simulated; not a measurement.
{"formula": "CuPdSe4", "space_group": "P2/c", "property": "Bader charges", "method": {"name": "r²SCAN, with Bader's analysis of the density", "program": "our DFT code", "known_error": "In our tests on over 100 crystals, our DFT code's and VASP's mean charges of an element differed by 0.01 e in the median, and by about 0.3 e at most, in perchlorates, where our DFT code's match a calculation with all the electrons."}, "notes": ["A Bader charge is not an oxidation state: in a salt it's usually smaller, and in an alloy it also counts how the atoms share the space.", "Our own script averages the atoms' charges, and gives any maximum of the density on a bond between two like atoms of a non-metal or metalloid to those atoms.", "Electrons between the atoms, as in an electride, count as an atom's unless the density has a maximum there."], "values": {"mean_charges_e": {"Cu": 0.5, "Pd": 0.22, "Se": -0.18}, "mean_basin_volumes_Å3": {"Cu": 12.8, "Pd": 18.0, "Se": 23.1}}, "structure": {"cell": {"a": 7.941, "b": 4.016, "c": 9.182, "beta": 122.71}, "sites": [["Cu", "2e", 0, 0.0332, 0.25], ["Pd", "2b", 0.5, 0.5, 0], ["Se", "4g", 0.1981, 0.4101, 0.7107], ["Se", "4g", 0.2915, 0.0958, 0.5368]], "relaxed_in": "r²SCAN", "starting_structure": "a calculated one from the Alexandria database"}, "ground_state": {"method": "r²SCAN", "program": "our DFT code", "energy_above_hull_meV_per_atom": 50, "magnetic_order": "none"}, "run_times": {"this_property": ["Our DFT code, r²SCAN single point with Bader charges (12 atoms, 360 k-points): 23 s on 16 vCPUs (AMD EPYC)."]}}